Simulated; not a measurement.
{"material": "amorphous Al₆₂Zr₃₃Ti₅ oxide", "family": "amorphous high-κ oxides", "design": {"base": "Al", "second": "Zr", "second_percent": 33, "third": "Ti", "third_percent": 5, "fourth": null, "fourth_percent": 0, "nitrogen": 0}, "nominal_atomic_percent": {"Al": 23.05, "O": 62.83, "Ti": 1.86, "Zr": 12.27}, "method": "One cell of this glass, which learned potentials quenched from the melt and DFT then relaxed. One cell's values scatter about the glass's. Springs kept the hot anions from pairing. So fast a quench leaves more disorder than a real glass has, and the composition may really crystallise or unmix. VASP then calculated the cells in r²SCAN+rVV10 at one k-point, without spin. A cell counts as relaxed if no force is over 0.15 eV/Å. A learned potential proposes how the ions follow a strain or a field, and directions in which it slides are pinned. That can leave one cell's modulus a fifth too high. The moduli are Voigt's averages, an upper bound. Neighbours are counted within 1.32 times the cation's usual distance to its three nearest anions, and their means are over the cations. The mean bond length averages each kind of bond's median. The formation energy is from the elements' crystals and molecules, whose runs had their own cutoff and k-meshes, with no correction. The electrons' responses are plain r²SCAN's. The spectrum is of independent electrons on a finer mesh, with the empty bands raised by HSE06's shift. Tauc's line is fitted where α is 30,000 to 200,000 per cm, and no gap is given where it ends well below the cells' lowest transitions. The index is at 633 nm, from ε∞ in a finite field, with that spectrum's dispersion.", "check_against_measurements": {"summary": "Against measurements on dense films and bulk glasses of oxides and oxynitrides, this method's mean error, and its root-mean-square error in a change, were: density 1% low and 5% (45 cases); Young's modulus 18% low and 21% (29 cases); index 1% high and 3% (34 cases); dielectric constant κ 3% low and 37% (76 cases); Tauc gap 13% low and 23% (31 cases, and 1 with no value). Over amorphous materials of all sorts, they were 1% high and 2% for 50 bond lengths, and 1% high and 13% for 53 coordination numbers. No formation energy or thermal conductivity was compared.", "properties": {"density": {"bar": "met", "least_change_taken_as_resolved": "12%"}, "Young's modulus": {"bar": "missed, with an error in a change of 21% (23% among films), against a bar of 11% and 64% for predicting no change", "least_change_taken_as_resolved": "26%"}, "refractive index": {"bar": "missed, with an error in a change of 4.1% among films, against a bar of 3.5% and 19% for predicting no change", "least_change_taken_as_resolved": "7%"}, "dielectric constant κ": {"bar": "missed, with an error in a change of 37% (45% among films), against a bar of 15% and 90% for predicting no change", "least_change_taken_as_resolved": "57%"}, "Tauc gap": {"bar": "missed, with an error in a change of 23%, against a bar of 9% and 39% for predicting no change", "least_change_taken_as_resolved": "26%"}, "mean bond length": {"bar": "missed, with an error in a change of 2.7% among films, against a bar of 2% and 22% for predicting no change", "least_change_taken_as_resolved": "4%"}, "mean coordination number": {"bar": "missed, with an error in a change of 13% (15% among films), against a bar of 10% and 69% for predicting no change", "least_change_taken_as_resolved": "17%"}}}, "known_limit": "In the comparison with measurements, five of nine films with much La or Zr had a calculated κ of 1.6 to 1.8 times the measured one, though two of LaLuO₃ had a third too little. So a rise in κ that comes from adding either may not be real.", "atoms_in_the_cell": {"Al": 22, "O": 61, "Ti": 2, "Zr": 12}, "density_g_per_cm3": 4.166, "youngs_modulus_gpa": 147.554, "mean_coordination": 5.194, "mean_bond_length_angstrom": 1.952, "formation_energy_ev_per_atom": -3.373, "static_dielectric_constant": 14.189, "refractive_index": 1.929, "tauc_gap_ev": 4.417, "bulk_modulus_gpa": 139.35, "shear_modulus_gpa": 55.743, "electronic_dielectric_constant": 3.621, "hse06_gap_between_levels_at_gamma_ev": 4.716, "failures": [], "structure_from_the_learned_potential": {"cubic_cell_side_angstrom": 10.317, "positions_angstrom": {"Al": [[3.026, 5.269, 7.368], [8.092, 0.256, 3.483], [7.554, 8.165, 9.954], [8.588, 2.643, 8.456], [1.111, 2.213, 10.206], [1.977, 6.763, 4.654], [0.323, 4.836, 6.684], [9.974, 1.889, 5.772], [2.18, 10.034, 9.293], [7.129, 0.911, 6.302], [3.675, 4.309, 10.213], [9.26, 4.441, 0.152], [0.54, 6.114, 1.725], [4.556, 9.413, 0.262], [4.679, 6.08, 4.848], [3.602, 8.065, 7.63], [6.41, 0.4, 9.122], [8.325, 6.086, 8.393], [0.786, 9.904, 4.019], [0.855, 6.856, 9.01], [10.156, 7.748, 5.85], [2.8, 0.421, 5.915]], "O": [[4.426, 5.038, 3.379], [1.803, 4.044, 7.128], [8.168, 5.313, 4.19], [8.288, 7.942, 8.336], [5.142, 1.208, 8.251], [2.762, 2.862, 3.582], [4.554, 6.052, 0.327], [6.946, 9.24, 3.15], [1.621, 5.691, 3.225], [7.607, 1.659, 9.637], [3.575, 7.407, 3.898], [5.266, 3.717, 0.54], [7.205, 2.535, 7.044], [10.053, 6.087, 7.843], [3.099, 0.281, 0.45], [3.182, 6.055, 5.813], [5.005, 1.913, 2.65], [7.435, 6.064, 6.883], [2.466, 4.827, 1.138], [0.646, 0.525, 9.914], [3.324, 9.074, 6.232], [0.103, 8.975, 7.033], [10.005, 3.039, 9.726], [7.724, 4.074, 1.222], [3.477, 0.138, 4.081], [5.981, 7.33, 4.79], [5.304, 4.611, 5.755], [1.684, 7.486, 1.384], [5.183, 7.416, 7.378], [2.371, 0.747, 7.78], [8.511, 7.987, 5.292], [6.079, 8.952, 9.629], [1.377, 2.278, 1.632], [7.463, 10.135, 7.684], [5.596, 0.583, 0.472], [9.529, 7.279, 2.219], [6.467, 6.453, 2.212], [8.768, 9.26, 0.228], [0.822, 8.568, 9.478], [7.447, 6.417, 10.043], [10.315, 5.952, 10.297], [0.523, 6.136, 5.535], [1.07, 0.805, 5.273], [9.588, 9.801, 3.099], [10.053, 4.47, 1.892], [4.439, 8.612, 1.858], [3.832, 2.028, 5.867], [6.817, 3.118, 4.295], [2.425, 6.714, 8.205], [0.007, 2.974, 3.989], [9.626, 1.411, 7.538], [8.234, 4.376, 8.879], [9.436, 3.622, 6.298], [4.109, 4.408, 8.432], [8.482, 1.002, 5.096], [1.57, 10.019, 2.454], [2.698, 2.799, 9.724], [1.027, 8.29, 4.605], [3.538, 8.903, 9.158], [7.962, 1.677, 2.432], [6.097, 9.971, 5.547]], "Ti": [[1.375, 3.703, 2.833], [6.264, 5.445, 0.788]], "Zr": [[3.668, 2.362, 7.902], [4.929, 9.046, 3.941], [6.811, 8.166, 6.691], [7.877, 7.302, 3.469], [6.472, 2.179, 1.1], [3.444, 6.562, 1.986], [8.556, 3.591, 3.159], [0.214, 9.006, 1.288], [4.7, 3.176, 4.278], [3.044, 1.114, 2.277], [9.558, 9.872, 8.476], [7.296, 4.291, 5.985]]}}, "structure_relaxed_by_dft": {"cubic_cell_side_angstrom": 10.323, "positions_angstrom": {"Al": [[3.045, 5.272, 7.366], [8.093, 0.255, 3.496], [7.557, 8.168, 9.961], [8.589, 2.64, 8.474], [1.112, 2.212, 10.209], [1.98, 6.771, 4.658], [0.325, 4.832, 6.679], [9.974, 1.888, 5.779], [2.177, 10.031, 9.286], [7.124, 0.911, 6.32], [3.68, 4.309, 10.221], [9.263, 4.447, 0.157], [0.531, 6.128, 1.734], [4.548, 9.42, 0.256], [4.683, 6.08, 4.843], [3.614, 8.065, 7.634], [6.406, 0.408, 9.127], [8.332, 6.086, 8.397], [0.782, 9.911, 4.025], [0.858, 6.857, 9.007], [10.164, 7.751, 5.847], [2.803, 0.413, 5.914]], "O": [[4.435, 5.038, 3.372], [1.813, 4.049, 7.119], [8.16, 5.324, 4.188], [8.294, 7.941, 8.342], [5.158, 1.207, 8.216], [2.775, 2.86, 3.57], [4.552, 6.049, 0.321], [6.942, 9.25, 3.162], [1.621, 5.708, 3.222], [7.605, 1.66, 9.653], [3.578, 7.409, 3.897], [5.27, 3.722, 0.552], [7.222, 2.537, 7.057], [10.06, 6.075, 7.849], [3.074, 0.272, 0.444], [3.189, 6.063, 5.813], [5.018, 1.895, 2.663], [7.439, 6.071, 6.886], [2.478, 4.818, 1.152], [0.64, 0.525, 9.913], [3.328, 9.074, 6.24], [0.108, 8.967, 7.041], [10.006, 3.039, 9.738], [7.734, 4.078, 1.231], [3.467, 0.134, 4.09], [5.981, 7.33, 4.796], [5.297, 4.61, 5.758], [1.683, 7.496, 1.383], [5.197, 7.416, 7.4], [2.372, 0.746, 7.781], [8.517, 7.996, 5.297], [6.089, 8.972, 9.654], [1.383, 2.278, 1.626], [7.471, 10.139, 7.7], [5.552, 0.615, 0.447], [9.529, 7.287, 2.224], [6.468, 6.472, 2.199], [8.775, 9.268, 0.22], [0.831, 8.57, 9.482], [7.466, 6.417, 10.053], [0.009, 5.954, 10.303], [0.53, 6.141, 5.541], [1.065, 0.806, 5.278], [9.586, 9.795, 3.113], [10.065, 4.478, 1.891], [4.435, 8.627, 1.86], [3.82, 2.027, 5.864], [6.83, 3.122, 4.31], [2.432, 6.713, 8.207], [0.021, 2.982, 3.979], [9.631, 1.42, 7.547], [8.234, 4.377, 8.884], [9.441, 3.627, 6.273], [4.119, 4.405, 8.438], [8.483, 0.995, 5.11], [1.556, 10.045, 2.458], [2.695, 2.804, 9.722], [1.032, 8.299, 4.609], [3.543, 8.905, 9.158], [7.971, 1.681, 2.449], [6.094, 9.977, 5.561]], "Ti": [[1.394, 3.71, 2.819], [6.261, 5.452, 0.785]], "Zr": [[3.667, 2.364, 7.893], [4.932, 9.054, 3.956], [6.82, 8.169, 6.695], [7.878, 7.301, 3.475], [6.473, 2.174, 1.112], [3.446, 6.572, 1.987], [8.572, 3.593, 3.166], [0.224, 9.02, 1.281], [4.704, 3.175, 4.284], [3.051, 1.109, 2.27], [9.568, 9.875, 8.483], [7.3, 4.294, 6.0]]}}, "run_times": ["melt and quench on the learned potential PET-MAD-S 1.6 (with VASP's single points, to correct its pressure), 6 runs (97 to 102 atoms): 6,139 to 10,483 s each on 4 vCPUs (AMD EPYC).", "r²SCAN+rVV10 relaxation in VASP, 6 runs (97 to 102 atoms): 316 to 1,600 s each on 16 vCPUs (AMD EPYC).", "r²SCAN response to a field in VASP, 4 runs (97 to 102 atoms): 1,303 to 3,072 s each on 16 vCPUs (AMD EPYC).", "r²SCAN+rVV10 force constants in VASP, 4 runs (97 to 102 atoms): 624 to 908 s each on 16 vCPUs (AMD EPYC).", "r²SCAN+rVV10 elastic constants in VASP, 6 runs (97 to 102 atoms): 801 to 2,696 s each on 16 vCPUs (AMD EPYC, Intel Xeon).", "HSE06 levels in VASP, 4 runs (97 to 102 atoms): 137 to 281 s each on 16 vCPUs (AMD EPYC).", "r²SCAN optical spectrum in VASP, 4 runs (97 to 102 atoms): 641 to 1,124 s each on 16 vCPUs (AMD EPYC)."]}